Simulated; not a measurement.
{"formula": "CsHgSbCl6", "space_group": "P312", "property": "band gap", "method": {"name": "HSE06, without phonons or spin–orbit coupling, but for the values that name the coupling", "program": "dft", "known_error": "In our tests on 31 oxides and halides of Zn, Cd, Ga, In, Ge, Sn or Sb, HSE06's gap was nearly always narrower than the measured one, by 0.55 eV on average."}, "notes": ["HSE06's band edges were sought on its k-mesh, at points where the ground state's bands lie at or near their edges, and where its own levels pointed to a narrower gap. So a place that symmetry doesn't fix is usually taken from those bands, and is only rough.", "The change that spin–orbit coupling makes to the gap is from HSE06 made self-consistent with it.", "Coordinates of k are in the reciprocal axes of the conventional cell."], "values": {"band_gap_eV": 3.48, "gap_type": "indirect", "valence_top_at": "near k = (0.33, 0.33, 0.33)", "conduction_bottom_at": "Γ", "least_direct_gap_eV": 3.69, "least_direct_gap_at": "Γ", "band_gap_with_spin_orbit_eV": 3.47, "least_direct_gap_with_spin_orbit_eV": 3.68}, "structure": {"cell": {"a": 6.931, "c": 7.56}, "sites": [["Cs", "1a", 0, 0, 0], ["Hg", "1d", "1/3", "2/3", 0.5], ["Sb", "1f", "2/3", "1/3", 0.5], ["Cl", "6l", 0.3765, 0.0013, 0.2951]], "relaxed_in": "r²SCAN+rVV10", "starting_structure": "a calculated one from the Alexandria database"}, "ground_state": {"method": "r²SCAN+rVV10", "program": "dft", "energy_above_hull_meV_per_atom": 76, "band_gap_eV": 2.76, "band_gap_with_spin_orbit_eV": 2.76, "magnetic_order": "none"}, "run_times": {"this_property": ["HSE06 single point with band energies, 2 runs (9 atoms): 24 s (3×3×3 k-mesh, bands at 1 k-point) and 28 s (48 k-points, bands at 4 k-points) on 16 vCPUs (Intel Xeon).", "HSE06+SOC single point with band energies (9 atoms, 3×3×3 k-mesh, bands at 1 k-point): 2.8 min on 16 vCPUs (Intel Xeon).", "Together these used 58 vCPU-minutes."]}}